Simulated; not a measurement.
{"formula": "AgCuZrS3", "space_group": "Cmcm", "property": "dielectric response", "method": {"name": "r²SCAN perturbation theory, at 0 K", "program": "dft", "known_error": "In our tests against measurements, in r²SCAN, electronic permittivities over 5, in transition metals' compounds, were typically 16% too high (12 crystals), and static ones over 40 were from 6 to 130% too high, the largest worst (8, mostly measured at room temperature)."}, "notes": ["In our tests on crystals that have gaps under 1.5 eV and no Pb or Bi, the electronic permittivity was up to 40% off.", "Our six compounds of Cu had electronic permittivities 15 to 38% too high.", "The indices and the reflectance, at normal incidence, hold well below the gap and above the vibrations, and the polarisability is by Clausius and Mossotti's relation. A single permittivity is a mean over directions, and the single index and the reflectance follow from the mean electronic permittivity. The principal indices are listed lowest first, and the birefringence is their spread.", "Tensors have x along a and y in the plane of a and b, and a Born tensor is that of the atom at its site's listed position, with a row for each direction of the field. An element's sites are numbered in the structure's order.", "The listed frequencies are harmonic, at Γ and transverse, with each degenerate set given once. Stability away from Γ wasn't calculated.", "The remaining notes are on the crystal's structure and ground state.", "r²SCAN puts Cu's and Ag's filled d levels too high, so such a compound's gap is typically 0.6 to 1.1 eV too narrow, and can close."], "caution": "Some of these results are doubtful; see the notes after them.", "structure": {"cell": {"a": 3.667, "b": 12.4, "c": 9.84}, "sites": [["Ag", "4c", 0, 0.2382, 0.25], ["Cu", "4c", 0, 0.5346, 0.25], ["Zr", "4a", 0, 0, 0], ["S", "4c", 0, 0.9161, 0.25], ["S", "8f", 0, 0.3631, 0.5591]], "relaxed_in": "r²SCAN", "starting_structure": "a calculated one from the Open Quantum Materials Database"}, "values": {"static_permittivity": 102, "electronic_permittivity": 10.5, "ionic_permittivity": 91.2, "refractive_index": 3.24, "principal_refractive_indices": [2.901, 3.32, 3.47], "birefringence": 0.569, "reflectance_below_the_gap": 0.279, "electronic_polarisability_Å3_per_formula_unit": 20.3, "static_permittivity_tensor": [[82.1, 0, 0], [0, 19.1, 0], [0, 0, 204]], "electronic_permittivity_tensor": [[12.0, 0, 0], [0, 8.41, 0], [0, 0, 11.0]], "born_charges_e": [{"site": "Ag", "mean": 1.7, "tensor": [[1.73, 0, 0], [0, 1.84, 0], [0, 0, 1.53]]}, {"site": "Cu", "mean": 0.01, "tensor": [[0.15, 0, 0], [0, 0.52, 0], [0, 0, -0.65]]}, {"site": "Zr", "mean": 6.19, "tensor": [[7.89, 0, 0], [0, 3.18, -0.29], [0, 0.17, 7.51]]}, {"site": "S1", "mean": -2.54, "tensor": [[-1.7, 0, 0], [0, -1.45, 0], [0, 0, -4.47]]}, {"site": "S2", "mean": -2.68, "tensor": [[-4.04, 0, 0], [0, -2.04, 0.25], [0, 0.64, -1.96]]}], "infrared_active_frequencies_cm-1": [28, 36, 46, 58, 75, 94, 101, 135, 165, 184, 221, 257, 261, 285, 306, 306], "permittivity_that_each_adds": [8.95, 3.22, 57.2, 2.79, 0.48, 1.45, 0.01, 13.8, 0.1, 2.29, 0.12, 0.05, 0.2, 0.05, 0.43, 0.07], "other_optical_frequencies_cm-1": [22, 43, 50, 59, 75, 79, 120, 125, 213, 224, 238, 241, 244, 279, 288, 332, 332], "highest_polar_longitudinal_frequency_cm-1": 334}, "ground_state": {"method": "r²SCAN", "program": "dft", "energy_above_hull_meV_per_atom": 31, "magnetic_order": "none"}, "notes_on_the_results": {"notes": ["The least direct gap is only 0.79 eV in r²SCAN, whose gaps are usually too narrow, so the electronic permittivity and the figures that grow with it may be too large. In our tests r²SCAN's ε∞ was 7% above measurement in GaAs, but 29% in Cu₂O, whose band edge has d states.", "Of the 91.2 that the ions add to the mean permittivity, 57.2 comes from the vibration at 46 cm⁻¹ (kinetic energy 67% Zr, 21% S and 12% Cu), 13.8 from that at 135 cm⁻¹ (60% S and 40% Zr) and 8.95 from that at 28 cm⁻¹ (69% Ag, 15% S and 14% Zr). The polar vibrations' mean frequency, weighted by what each adds and taken over inverse squares, is 46 cm⁻¹.", "The lowest optical vibration's kinetic energy is 98% Ag, and the highest one's 92% S.", "The structure's symmetry forbids piezoelectricity."]}, "run_times": {"this_property": ["r²SCAN DFPT Γ-point phonons, permittivity and Born charges with their ground state (12 atoms, 160 k-points, further k-points of its own for the field's response): 3.7 min on 16 vCPUs (Intel Xeon).", "r²SCAN DFPT Γ-point phonons with their ground state (12 atoms, 648 k-points): 4.0 min on 16 vCPUs (Intel Xeon).", "Together these used 2.1 vCPU-hours."]}}